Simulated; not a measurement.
{"material": "amorphous La₀.₈Al₀.₂O₁.₅ on GaN", "family": "amorphous insulators on GaN and silicon carbide", "design": {"channel": "GaN", "host": "La", "guest": "Al", "share": 0.2, "nitrogen": 0}, "what": "one cell of amorphous La₀.₈Al₀.₂O₁.₅", "formula": "Al8La32O60", "method": "Quenched from the melt with the learned potential PET-MAD, which also gave the vibrations, and relaxed with its cell in r²SCAN (our DFT code). The gap with vibrations is from one snapshot, so its difference from the gap at rest is noisy. A gap is at Γ. It passes over one filled level for every 20 anions, and up to as many empty ones that are spread over fewer than ten atoms. The optical permittivity is from r²SCAN in VASP.", "check_against_measurements": {"summary": "Barriers for holes were compared with 18 photoemission values from three groups, mostly of simple oxides on GaN. A change of insulator within one group's values was 0.63 eV off, against 1.03 eV for predicting no change, but among the metal oxides alone it was hardly better than predicting no change. Barriers for electrons failed the same check (1.6 eV off, no better than no change), and oxynitrides, the interface's own dipole and the other properties are unchecked.", "properties": {"barrier for holes": {"bar": "missed, with an error in a change of 0.63 eV, where 0.5 was allowed and predicting no change gives 1.03", "least_change_taken_as_resolved": "0.65 eV"}}, "failed": {"barrier for electrons": "an error in a change of 1.63 eV, against a bar of 0.50 and 1.60 for predicting no change"}}, "known_limit": "Against 12 measured cases on GaN and SiC, ten of this method's conduction edges were within about 0.8 eV, as often high as low. MgO's was about 3 eV too low, and that of an oxide of Al and Ti 1.5 eV too high. So a change in the barrier for electrons between insulators was no better than predicting none.", "caveats": ["By our own rule, a cell is partly crystallised if its cations' strongest Bragg peak is over half a perfect crystal's. Glassy ones have 0.15 to 0.4 of it, and some lie between.", "The hybrid's gaps of these glasses can miss those of real films by about 2 eV either way. Silica's is 9.9 eV against a measured 8.9 (Afanas'ev and Stesmans, 2000), and MgO's barriers on GaN are 2.3 eV for holes and 0.1 for electrons, against a measured 1.2 and 2.8 (Supardan and colleagues, 2019)."], "quench_ps": 13.8, "partly_crystallised": false, "density_g_cm3": 5.58, "optical_permittivity_zz": 3.828, "gap_ev": {"r2scan": 3.875, "hse06": 4.899, "dielectric_dependent_pbe0": 5.735, "dielectric_dependent_pbe0_with_vibrations": 5.518}, "cations": {"Al": {"anions_around": 4.0, "median_bond_angstrom": 1.761}, "La": {"anions_around": 6.531, "median_bond_angstrom": 2.48}}, "largest_force_left_ev_angstrom": 0.15, "structure_from_learned_potential": {"lattice_angstrom": [[11.975, 0.0, 0.0], [0.0, 11.975, 0.0], [0.0, 0.0, 11.975]], "sites_fractional": [["O", 0.1759, 0.8806, 0.2521], ["La", 0.1285, 0.7712, 0.4145], ["La", 0.5592, 0.9958, 0.4516], ["La", 0.0206, 0.2347, 0.1931], ["O", 0.433, 0.3953, 0.9929], ["O", 0.2413, 0.1009, 0.6364], ["O", 0.433, 0.1264, 0.3745], ["La", 0.6042, 0.1145, 0.7477], ["Al", 0.8725, 0.2271, 0.6964], ["La", 0.0412, 0.5355, 0.1674], ["O", 0.9034, 0.3802, 0.1318], ["O", 0.1982, 0.1191, 0.1173], ["La", 0.1486, 0.3681, 0.7367], ["La", 0.2638, 0.2974, 0.0548], ["O", 0.6046, 0.2714, 0.8742], ["O", 0.4797, 0.3708, 0.3804], ["O", 0.0379, 0.2937, 0.3886], ["O", 0.9387, 0.0779, 0.0283], ["La", 0.7996, 0.6722, 0.9459], ["O", 0.2358, 0.5566, 0.8047], ["La", 0.7304, 0.7646, 0.6195], ["Al", 0.0138, 0.8332, 0.915], ["O", 0.7155, 0.3839, 0.3376], ["O", 0.1657, 0.6487, 0.2714], ["O", 0.971, 0.0735, 0.2879], ["La", 0.5829, 0.2362, 0.279], ["O", 0.3802, 0.7662, 0.7075], ["La", 0.1606, 0.4643, 0.4226], ["O", 0.165, 0.3797, 0.203], ["La", 0.8892, 0.3403, 0.9319], ["O", 0.9379, 0.7649, 0.6152], ["O", 0.4213, 0.6503, 0.1452], ["La", 0.7308, 0.4728, 0.1557], ["O", 0.8983, 0.8413, 0.0018], ["O", 0.0318, 0.4334, 0.5863], ["O", 0.8246, 0.3649, 0.7293], ["O", 0.7811, 0.5757, 0.5154], ["La", 0.3673, 0.5678, 0.6429], ["O", 0.369, 0.9067, 0.5129], ["O", 0.7603, 0.6133, 0.7558], ["O", 0.0424, 0.7047, 0.8516], ["La", 0.8349, 0.6825, 0.3474], ["La", 0.3918, 0.5741, 0.9654], ["O", 0.0169, 0.2173, 0.7389], ["La", 0.6418, 0.4479, 0.7768], ["O", 0.9503, 0.8357, 0.3291], ["Al", 0.4505, 0.8099, 0.5883], ["O", 0.2897, 0.0124, 0.8474], ["O", 0.0102, 0.9262, 0.8006], ["Al", 0.0086, 0.8891, 0.6542], ["O", 0.5025, 0.5916, 0.8123], ["O", 0.1293, 0.8737, 0.9957], ["La", 0.2369, 0.8265, 0.8113], ["O", 0.446, 0.1853, 0.0694], ["O", 0.6268, 0.7252, 0.0115], ["O", 0.5656, 0.8884, 0.6417], ["O", 0.726, 0.8456, 0.4414], ["O", 0.8657, 0.6276, 0.1453], ["O", 0.434, 0.184, 0.7244], ["La", 0.8725, 0.3851, 0.4538], ["O", 0.2698, 0.3856, 0.5823], ["O", 0.9767, 0.5388, 0.3624], ["O", 0.9628, 0.9963, 0.5689], ["O", 0.1768, 0.5966, 0.0216], ["O", 0.8039, 0.1351, 0.7908], ["La", 0.9303, 0.5704, 0.6765], ["La", 0.5474, 0.7938, 0.8396], ["La", 0.4112, 0.0066, 0.0087], ["La", 0.4288, 0.2679, 0.5377], ["O", 0.6549, 0.6251, 0.2792], ["Al", 0.2463, 0.9752, 0.5584], ["La", 0.0639, 0.1593, 0.5271], ["O", 0.8723, 0.2099, 0.5503], ["Al", 0.117, 0.5832, 0.8894], ["O", 0.2409, 0.2318, 0.8495], ["La", 0.0894, 0.1041, 0.9088], ["O", 0.0158, 0.4829, 0.8526], ["O", 0.5226, 0.4361, 0.612], ["Al", 0.3076, 0.1329, 0.7642], ["La", 0.0056, 0.9313, 0.1641], ["O", 0.1572, 0.8749, 0.6237], ["La", 0.8454, 0.0019, 0.4118], ["O", 0.635, 0.311, 0.1078], ["O", 0.7437, 0.8382, 0.8139], ["O", 0.1799, 0.021, 0.438], ["O", 0.7562, 0.4796, 0.9552], ["O", 0.0691, 0.2813, 0.9905], ["O", 0.5031, 0.6859, 0.5301], ["La", 0.2868, 0.0397, 0.279], ["O", 0.3765, 0.8005, 0.9476], ["O", 0.5926, 0.1445, 0.5581], ["O", 0.6815, 0.0734, 0.3255], ["La", 0.5592, 0.7609, 0.1835], ["La", 0.5883, 0.5183, 0.4372], ["Al", 0.5358, 0.2875, 0.0029], ["O", 0.4111, 0.9084, 0.1795], ["La", 0.789, 0.9908, 0.9232], ["O", 0.5773, 0.9858, 0.9133], ["O", 0.2191, 0.624, 0.5141], ["La", 0.2573, 0.7578, 0.1315]]}, "structure_after_r2scan": {"lattice_angstrom": [[12.485, 0.154, -0.767], [0.154, 12.415, -0.214], [-0.767, -0.214, 10.844]], "sites_fractional": [["O", 0.1885, 0.8663, 0.2783], ["La", 0.1206, 0.7595, 0.4391], ["La", 0.5552, 0.9549, 0.4401], ["La", 0.0135, 0.2318, 0.1952], ["O", 0.3773, 0.3735, 0.974], ["O", 0.2204, 0.0352, 0.7443], ["O", 0.4102, 0.1162, 0.2294], ["La", 0.5611, 0.1277, 0.7558], ["Al", 0.8137, 0.1902, 0.6557], ["La", 0.0678, 0.5102, 0.1274], ["O", 0.9239, 0.3714, 0.0903], ["O", 0.1692, 0.1221, 0.1703], ["La", 0.2208, 0.3569, 0.8], ["La", 0.3022, 0.2656, 0.138], ["O", 0.5668, 0.2997, 0.8365], ["O", 0.4429, 0.3374, 0.3221], ["O", 0.9897, 0.3093, 0.403], ["O", 0.9477, 0.0772, 0.0182], ["La", 0.8348, 0.6715, 0.9384], ["O", 0.2598, 0.546, 0.8284], ["La", 0.7376, 0.7213, 0.5951], ["Al", 0.0516, 0.8464, 0.8941], ["O", 0.6887, 0.3738, 0.3241], ["O", 0.1381, 0.6136, 0.3006], ["O", 0.9666, 0.0779, 0.3079], ["La", 0.5866, 0.2164, 0.3147], ["O", 0.3701, 0.7797, 0.7242], ["La", 0.1135, 0.4525, 0.4411], ["O", 0.16, 0.3647, 0.2406], ["La", 0.93, 0.378, 0.8488], ["O", 0.9481, 0.7692, 0.5606], ["O", 0.4663, 0.6241, 0.2098], ["La", 0.7568, 0.4584, 0.124], ["O", 0.9501, 0.8264, 0.9851], ["O", 0.0344, 0.4141, 0.6833], ["O", 0.7776, 0.3299, 0.6887], ["O", 0.6796, 0.5443, 0.5421], ["La", 0.3489, 0.5782, 0.6428], ["O", 0.3378, 0.938, 0.5355], ["O", 0.843, 0.6093, 0.7289], ["O", 0.1323, 0.7423, 0.8386], ["La", 0.8633, 0.6786, 0.3287], ["La", 0.4306, 0.5601, 0.9907], ["O", 0.951, 0.1852, 0.7321], ["La", 0.6351, 0.4603, 0.7439], ["O", 0.9401, 0.8412, 0.2919], ["Al", 0.4011, 0.8138, 0.5776], ["O", 0.4275, 0.0196, 0.8566], ["O", 0.9906, 0.9259, 0.7751], ["Al", 0.9828, 0.9015, 0.615], ["O", 0.5085, 0.5986, 0.8085], ["O", 0.1474, 0.9292, 0.9817], ["La", 0.2977, 0.8713, 0.8805], ["O", 0.5403, 0.2146, 0.0776], ["O", 0.6732, 0.7281, 0.019], ["O", 0.5441, 0.8262, 0.5982], ["O", 0.7078, 0.8243, 0.3933], ["O", 0.8976, 0.5965, 0.1443], ["O", 0.3644, 0.2117, 0.7205], ["La", 0.8282, 0.3953, 0.4925], ["O", 0.2554, 0.4023, 0.5914], ["O", 0.9396, 0.5432, 0.4578], ["O", 0.8948, 0.9991, 0.5501], ["O", 0.2456, 0.6346, 0.0595], ["O", 0.736, 0.099, 0.7213], ["La", 0.0146, 0.6041, 0.6784], ["La", 0.5674, 0.8021, 0.8452], ["La", 0.5181, 0.0267, 0.074], ["La", 0.3842, 0.2859, 0.5228], ["O", 0.697, 0.6029, 0.2678], ["Al", 0.2245, 0.0061, 0.5854], ["La", 0.0121, 0.1527, 0.5138], ["O", 0.8108, 0.1977, 0.4927], ["Al", 0.1719, 0.6213, 0.9146], ["O", 0.2732, 0.17, 0.9419], ["La", 0.0854, 0.1131, 0.9013], ["O", 0.046, 0.5595, 0.914], ["O", 0.4778, 0.4447, 0.572], ["Al", 0.3265, 0.1156, 0.8157], ["La", 0.0323, 0.9423, 0.1611], ["O", 0.1069, 0.9282, 0.5582], ["La", 0.8205, 0.98, 0.3536], ["O", 0.5754, 0.4449, 0.0412], ["O", 0.7435, 0.8075, 0.7887], ["O", 0.2071, 0.1177, 0.489], ["O", 0.7736, 0.4864, 0.9149], ["O", 0.1, 0.3083, 0.9424], ["O", 0.3502, 0.708, 0.4752], ["La", 0.2861, 0.0248, 0.3143], ["O", 0.4539, 0.8288, 0.0122], ["O", 0.5254, 0.1395, 0.5133], ["O", 0.6387, 0.0293, 0.2661], ["La", 0.5948, 0.7555, 0.1965], ["La", 0.5535, 0.5012, 0.3709], ["Al", 0.5161, 0.3242, 0.9801], ["O", 0.4422, 0.8736, 0.2911], ["La", 0.8161, 0.9793, 0.8708], ["O", 0.6423, 0.9911, 0.9227], ["O", 0.1611, 0.6189, 0.5664], ["La", 0.3117, 0.7195, 0.2508]]}, "run_times": ["r²SCAN and HSE06 on the channel's crystal in our DFT code (4 atoms): 11 s on 16 vCPUs (Intel Xeon).", "melt, quench and vibrations of the glass with PET-MAD, 6 runs (100 atoms): 1,351 to 2,062 s each on 4 vCPUs (AMD EPYC).", "r²SCAN relaxation of the glass in our DFT code, 6 runs (100 atoms): 191 to 629 s each on 16 vCPUs (AMD EPYC, Intel Xeon).", "levels of the glass in our DFT code, once with HSE06 and twice with dielectric-dependent PBE0, 6 runs (100 atoms): 270 to 634 s each on 16 vCPUs (AMD EPYC, Intel Xeon).", "melt and quench of the insulator on the channel with PET-MAD, 10 runs (277 atoms): 953 to 3,309 s each on 16 vCPUs (AMD EPYC, Intel Xeon).", "r²SCAN relaxation of the stack in our DFT code, 10 runs (367 atoms): 498 to 1,137 s each on 16 vCPUs (AMD EPYC, Intel Xeon)."]}